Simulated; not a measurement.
{"formula": "Fe10AlB3", "space_group": "Fm-3m", "property": "relaxed structure and formation energy", "method": {"name": "r²SCAN", "program": "dft", "known_error": "On magnetic metals in our tests, it missed measured formation enthalpies by 0.08 eV per atom and volumes by 2% on average. Its competing phases and elements may have used any of our builds. Put on one zero, their energies agreed within 0.13 meV per atom in nine of ten, but about one magnetic run in fifty ended in another state."}, "notes": ["A learned potential took the relaxation's first steps, and DFT finished it. No distortion of lower symmetry was looked for, except any that an order of spins or orbitals brings, so the crystal may be unstable against one.", "The hull is built from a list of measured and predicted phases of these elements, in the same method. Most of those were relaxed by a learned potential and then loosely by DFT, which in a few left the potential's cell as it was.", "In our tests the cohesive energies of 22 transition metals missed by 0.4 eV per atom on average, and a compound carries its elements' errors in proportion.", "The states at the Fermi level are averaged over about 0.1 eV.", "A label such as Fe1 counts that element's sites, in the structure's order.", "The formation energy is relative to ferromagnetic bcc Fe, fcc Al and α-rhombohedral B.", "Our list of phases has no other structure of this formula, so none was compared.", "r²SCAN puts the magnetic metals Cr, Fe and Co too low in energy beside many of their compounds, so one that has been made can seem unstable, most of all where that element is among its competing phases. In our tests, the formation energies of CoSb, Co₂P, Zr₂Co, HfCo₂, FeGe, FeSi and Cr₃Si lay about 0.1 to 0.2 eV per atom above measured ones, but those of Pt's alloys with Cr or Fe (CrPt₃, FePt, FePt₃ and Fe₃Pt) lay about as far below.", "r²SCAN can give a metal moments that are too large, or that the real one lacks, and can choose the wrong order."], "values": {"formation_energy_eV_per_atom": -0.122, "energy_above_hull_meV_per_atom": 90, "cohesive_energy_eV_per_atom": 5.04, "band_gap_eV": 0.0, "states_at_fermi_level_per_eV_per_atom": 0.44, "unenhanced_sommerfeld_coefficient_mJ_per_K2_per_mol_of_atoms": 1.04, "density_g_per_cm3": 6.82, "volume_Å3_per_atom": 10.75, "magnetic_order": "ferromagnetic", "kind_of_order_is_decided_in_this_method": true, "net_moment_μB_per_formula_unit": 23.43, "dimensions_of_bonding": 3, "is_polar": false, "nearest_neighbours_Å": {"Fe–B": 2.1, "Fe–Al": 2.49}, "neighbours": {"Fe1": "3 B at 2.10 Å, 9 Fe (3 at 2.44 and 6 at 2.66 Å) and 1 Al at 2.49 Å", "Fe2": "2 B at 2.12 Å (153° apart), 9 Fe (1 at 2.42, 4 at 2.55 and 4 at 2.66 Å) and 2 Al at 2.92 Å", "Al": "16 Fe (4 at 2.49 and 12 at 2.92 Å)", "B": "8 Fe (4 at 2.10 and 4 at 2.12 Å) [BFe₈ square antiprism]"}, "lowest_mixture_of_other_formulas": [{"formula": "Fe2B", "space_group": "I4/mcm", "share_of_atoms": 0.643, "formation_energy_eV_per_atom": -0.243, "structure_is_from": "the Materials Project"}, {"formula": "Fe5Al", "space_group": "C2/m", "share_of_atoms": 0.214, "formation_energy_eV_per_atom": -0.138, "structure_is_by_analogy": true}, {"formula": "Fe3Al", "space_group": "R-3m", "share_of_atoms": 0.143, "formation_energy_eV_per_atom": -0.188, "structure_is_from": "our own calculations"}], "energy_above_that_mixture_meV_per_atom": 90}, "structure": {"cell": {"a": 10.638}, "sites": [["Fe", "32f", 0.3852, 0.3852, 0.3852], ["Fe", "48h", 0, 0.1697, 0.1697], ["Al", "8c", 0.25, 0.25, 0.25], ["B", "24e", 0.2735, 0, 0]], "relaxed_in": "r²SCAN", "before_relaxation": {"source": "a calculated one from the Alexandria database", "space_group": "Fm-3m", "cell": {"a": 10.596}, "sites": [["Fe", "32f", 0.3846, 0.3846, 0.3846], ["Fe", "48h", 0, 0.1684, 0.1684], ["Al", "8c", 0.25, 0.25, 0.25], ["B", "24e", 0.2745, 0, 0]]}}, "run_times": {"relaxation_and_ground_state": ["The learned potential PET-OMat, first guess at the structure, which DFT may not use (28 atoms): 7 s on 4 vCPUs (Intel Xeon).", "r²SCAN single point, 13 runs: from 12 s (28 atoms, 3×3×3 k-mesh, spin-polarised) to 2.5 min (28 atoms, 6×6×6 k-mesh, spin-polarised, light settings) on 4 vCPUs, summing to 15 min.", "r²SCAN single point, 5 runs (28 atoms, spin-polarised): from 19 s (7×7×7 k-mesh) to 2.7 min (300 k-points) on 16 vCPUs, summing to 5.4 min.", "r²SCAN single point, 2 runs (28 atoms, spin-polarised, light settings): 5 s (5×5×5 k-mesh) and 6 s (6×6×6 k-mesh) on one H100 GPU.", "r²SCAN relaxation, 2 runs (28 atoms, 5×5×5 k-mesh, spin-polarised): 18 s (6 steps) and 38 s (7 steps) on 16 vCPUs (AMD EPYC).", "r²SCAN relaxation, 2 runs (28 atoms, 5×5×5 k-mesh, spin-polarised, 8 steps): 5 to 9 s each on one H100 GPU.", "r²SCAN single point with band energies (28 atoms, 7×7×7 k-mesh, bands at 47 k-points, spin-polarised): 24 s on 16 vCPUs (AMD EPYC).", "Together these used 2.8 vCPU-hours and 25 s of an H100."]}}